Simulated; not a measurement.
{"formula": "CoSb2O3Cl2", "space_group": "P-1", "property": "magnetic ground state among collinear orders", "method": {"name": "r²SCAN+U+rVV10 (U = 2.3 eV on Co)", "program": "dft", "known_error": "On oxides and halides with a U in our tests, it told rightly whether a magnet has a net moment or is an antiferromagnet in 158 of 184, missed measured ordered moments by 0.3 μB on average, and gave an order to 10 of 11 that really have none. Its competing phases and elements may have used any of our builds. Put on one zero, their energies agreed within 0.13 meV per atom in nine of ten, but about one magnetic run in fifty ended in another state."}, "notes": ["The moments are spins alone, and a site's is that within a sphere whose radius is about 0.4 of its atom's shortest bond.", "A label such as O3 counts that element's sites, in the structure's order.", "The values with spin–orbit coupling rest on a further run, with no atom moved and the spins started along c. All the others leave it out.", "In our tests on oxides, the gap in r²SCAN with a U missed measured ones by 0.5 eV on average, and was about as often too wide as too narrow."], "caution": "Some of these results are doubtful; see the notes after them.", "values": {"magnetic_order": "antiferromagnetic", "kind_of_order_is_decided_in_this_method": true, "net_moment_μB_per_formula_unit": 0.0, "site_moments_μB": {"Co": [2.56, -2.56], "O3": [0.04, -0.04], "Cl1": [0.03, -0.03]}, "with_spin_orbit": {"sizes_of_spin_moments_μB": {"Co": 2.56}}, "without_it_on_the_same_k_points": {"sizes_of_spin_moments_μB": {"Co": 2.56}}, "list_of_orders": [{"order": "the ground state's order (spins opposed in all of the Co–Co pairs at 3.34 Å, all at 4.64 Å, none at 5.26 Å and all at 7.36 Å)", "energy_meV_per_magnetic_atom": -4.0}, {"order": "spins opposed in all of the Co–Co pairs at 3.34 Å, all at 4.64 Å, none at 5.26 Å and none at 7.36 Å", "energy_meV_per_magnetic_atom": -3.5}, {"order": "spins opposed in all of the Co–Co pairs at 3.34 Å, none at 4.64 Å, all at 5.26 Å and none at 7.36 Å", "energy_meV_per_magnetic_atom": -3.3}, {"order": "spins opposed in all of the Co–Co pairs at 3.34 Å, none at 4.64 Å, none at 5.26 Å and all at 7.36 Å", "energy_meV_per_magnetic_atom": -2.8}, {"order": "parallel spins", "energy_meV_per_magnetic_atom": 0}]}, "structure": {"cell": {"a": 5.261, "b": 7.364, "c": 7.969, "alpha": 90.9, "beta": 81.94, "gamma": 79.44}, "sites": [["Co", "2i", 0.0201, 0.4836, 0.2885], ["Sb", "2i", 0.3931, 0.7138, 0.9829], ["Sb", "2i", 0.4278, 0.7237, 0.5367], ["O", "2i", 0.2649, 0.4912, 0.4718], ["O", "2i", 0.2733, 0.6517, 0.7662], ["O", "2i", 0.2823, 0.4831, 0.081], ["Cl", "2i", 0.1556, 0.2035, 0.7629], ["Cl", "2i", 0.2564, 0.1371, 0.285]], "relaxed_in": "r²SCAN+U+rVV10 (U = 2.3 eV on Co)", "starting_structure": "a calculated one from the Open Quantum Materials Database"}, "ground_state": {"method": "r²SCAN+U+rVV10", "program": "dft", "energy_above_hull_meV_per_atom": 0}, "notes_on_the_results": {"notes": ["By their coarse meshes of k-points, the list's energies can be several meV off.", "Spins are opposed in all of the Co–Co pairs at 3.35 Å and in all at 4.64 Å. The spins form alternating (012) layers, 3.4 Å apart.", "This is the lowest state found from 17 collinear starts. The list's distances and energies, per Co, are from rougher runs with fewer k-points, on the structure relaxed from parallel spins. With the two compared states relaxed and with the full k-points, this state lies 4.0 meV per Co below parallel spins. The list leaves out further states, from −2.8 up.", "The electrons with a U may settle in several states, and this is the lowest that a search found in this cell."]}}